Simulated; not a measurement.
{"formula": "Fr2RbScBr6", "space_group": "Fm-3m", "property": "spin–orbit splittings at the band edges", "method": {"name": "r²SCAN with spin–orbit coupling", "program": "dft", "known_error": "In our tests on 11 semiconductors with no atom heavier than tellurium, r²SCAN's split-off energies were typically 5% under the measured ones (in Carrier and Wei, arXiv:cond-mat/0403409), while its gaps are usually too narrow, and its spin splittings have had only one test against measurement (Sakano et al., arXiv:1205.3005)."}, "notes": ["The bands, and so the gap, were made self-consistent with spin–orbit coupling, with no atom moved.", "The crystal has an inversion, which with time reversal keeps every level twofold, so no band's spins are split.", "The remaining notes are on the crystal's structure and ground state.", "Nearly all the compounds of Fr from which the hull is built are copies of like elements' compounds, so a missing competing phase is likelier than usual.", "The gap of a halide in r²SCAN+rVV10 is typically 25 to 35% too narrow, by our tests."], "values": {"r²SCAN_gap_without_the_coupling_eV": 3.77, "r²SCAN_gap_with_the_coupling_eV": 3.68, "valence_top_at": "Γ", "conduction_bottom_at": "X", "valence_spin_splitting_meV": 0, "valence_spin_splitting_coefficient_α_eV_Å": 0, "conduction_spin_splitting_meV": 0, "conduction_spin_splitting_coefficient_α_eV_Å": 0}, "structure": {"cell": {"a": 11.619}, "sites": [["Fr", "8c", 0.25, 0.25, 0.25], ["Rb", "4a", 0, 0, 0], ["Sc", "4b", 0.5, 0.5, 0.5], ["Br", "24e", 0.2734, 0, 0]], "relaxed_in": "r²SCAN+rVV10", "starting_structure": "a guess, made by putting other elements into another crystal's structure, with its cell estimated from like compounds, by learned potentials and a fit to DFT's volumes"}, "ground_state": {"method": "r²SCAN+rVV10", "program": "dft", "energy_above_hull_meV_per_atom": 24, "magnetic_order": "none"}, "notes_on_the_results": {"notes": ["Without the coupling, the valence edge at Γ is a threefold level. With it, the second pair of levels there lies under 1 meV lower than the first, and the third 154 meV lower. The closest fit to one threefold level has a split-off energy of 154 meV. That doesn't count as a value, since without the coupling another level lies only 249 meV beyond it, and may be among those pairs.", "Without the coupling, the conduction edge at X has three levels within 279 meV. With it, the second pair of levels there lies 264 meV higher than the first, and the third 296 meV higher. The closest fit to one threefold level has a split-off energy of 45 meV. That doesn't count as a value, since unrelated levels can fit so small an energy by chance."]}, "run_times": {"this_property": ["r²SCAN single point, 2 runs (10 atoms): 8 s (3×3×3 k-mesh) and 10 s (5×5×5 k-mesh) on 4 vCPUs (Intel Xeon).", "r²SCAN single point with band energies, 2 runs (10 atoms, 3×3×3 k-mesh): 12 s (bands at 12 k-points) and 18 s (bands at 22 k-points) on 4 vCPUs (Intel Xeon).", "r²SCAN+SOC single point with band energies (10 atoms, 3×3×3 k-mesh, with a search for the band edges over many further k-points): 71 s on 16 vCPUs (Intel Xeon).", "Together these used 22 vCPU-minutes."]}}